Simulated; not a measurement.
{"formula": "Ti7Pd", "space_group": "I4/mmm", "property": "electric field gradients and quadrupole couplings", "method": {"name": "r²SCAN", "program": "our DFT code", "known_error": "In our tests on 74 crystals, none a known magnet or with a U, 83 quadrupole couplings lay typically 10% from the measured ones, but small ones can be far off, and in four salts with nearly degenerate d orbitals Fe's Mössbauer splittings were mostly 1.6 to 3 times too large."}, "notes": ["The gradients are for atoms at rest. Vzz is the tensor's principal value of largest size. A coupling is the size of eQVzz/h, for the isotope's tabulated quadrupole moment Q (Stone, IAEA, INDC(NDS)-0833, 2021). A site's number counts its element's sites in the structure's order.", "The gradient at Pd is what is left of large parts that cancel. In our repeats of gradients over 0.3 × 10²¹ V/m² that passed our other checks, our DFT code's and VASP's sizes differed by over a quarter at 3 of 36 sites of Pd and 12 of 55 of Pt.", "The gradients are those of the magnetic state, whose order, uneven filling of the orbitals or slight distortion can give a site a gradient or an asymmetry that the structure's symmetry forbids. Where it makes a site's atoms differ, the largest is given. An NQR line leaves out the hyperfine field of that order, which would split it.", "The remaining notes are on the crystal's structure and ground state.", "r²SCAN can give a metal moments that are too large, or that the real one lacks, and can choose the wrong order."], "caution": "Some of these results are doubtful; see the notes after them.", "values": {"sites": {"Ti1": {"Vzz_1e21_V_per_m2": -4.6, "asymmetry": 0.0, "Vzz_axis": "along c", "isotope": "49Ti", "quadrupole_coupling_size_MHz": 27.5, "highest_NQR_line_MHz": 5.89}, "Ti2": {"Vzz_1e21_V_per_m2": 2.89, "asymmetry": 0.0, "Vzz_axis": "along c", "isotope": "49Ti", "quadrupole_coupling_size_MHz": 17.2, "highest_NQR_line_MHz": 3.7}, "Ti3": {"Vzz_1e21_V_per_m2": -0.42, "asymmetry": 0.75, "Vzz_axis": "at right angles to c", "isotope": "49Ti", "quadrupole_coupling_size_MHz": 2.52, "highest_NQR_line_MHz": 0.508}, "Pd": {"Vzz_1e21_V_per_m2": 0.62, "asymmetry": 0.0, "isotope": "105Pd", "quadrupole_coupling_size_MHz": 9.82, "highest_NQR_line_MHz": 2.95}}}, "structure": {"cell": {"a": 4.568, "c": 12.919}, "sites": [["Ti", "2a", 0, 0, 0], ["Ti", "4e", 0, 0, 0.2467], ["Ti", "8g", 0, 0.5, 0.1243], ["Pd", "2b", 0, 0, 0.5]], "relaxed_in": "r²SCAN", "starting_structure": "a calculated one from the Alexandria database"}, "ground_state": {"method": "r²SCAN", "program": "our DFT code", "energy_above_hull_meV_per_atom": 54, "magnetic_order": "antiferromagnetic"}, "notes_on_the_results": {"notes": ["At Pd, a coarser mesh of k-points may change the gradient by up to a quarter, or by 0.04 × 10²¹ V/m² where it is small."]}, "run_times": {"this_property": ["Our DFT code, r²SCAN single point with electric field gradients, 2 runs (16 atoms, spin-polarised): 19 s (324 k-points) and 54 s (726 k-points) on 16 vCPUs."]}}